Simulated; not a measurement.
{"formula": "SrLaRh2O6", "space_group": "Imm2", "property": "relaxed structure and formation energy", "method": {"name": "r²SCAN", "program": "dft", "known_error": "On oxides and halides in our tests, it missed measured formation enthalpies by 0.07 eV per atom and volumes by 1% on average. Its competing phases and elements may have used any of our builds. Put on one zero, their energies agreed within 0.13 meV per atom in nine of ten, but about one magnetic run in fifty ended in another state."}, "notes": ["A learned potential took the relaxation's first steps, and DFT finished it. No distortion of lower symmetry was looked for, except any that an order of spins or orbitals brings, so the crystal may be unstable against one.", "The hull is built from a list of measured and predicted phases of these elements, in the same method. Most of those were relaxed by a learned potential and then loosely by DFT, which in a few left the potential's cell as it was.", "In our tests the cohesive energies of 22 transition metals missed by 0.4 eV per atom on average, and a compound carries its elements' errors in proportion.", "The states at the Fermi level are averaged over about 0.1 eV.", "A label such as O1 counts that element's sites, in the structure's order.", "The formation energy is relative to fcc Sr (ferromagnetic in r²SCAN, unlike the real metal; the moments lower that metal by about 8 meV per Sr atom), double hcp La, fcc Rh and O₂ molecules.", "Without a U, r²SCAN can turn an insulating oxide or halide with moments into a metal.", "r²SCAN can give a metal moments that are too large, or that the real one lacks, and can choose the wrong order."], "caution": "Some of these results are doubtful; see the notes after them.", "values": {"formation_energy_eV_per_atom": -2.107, "energy_above_hull_meV_per_atom": 15, "cohesive_energy_eV_per_atom": 5.47, "band_gap_eV": 0.0, "states_at_fermi_level_per_eV_per_atom": 0.39, "unenhanced_sommerfeld_coefficient_mJ_per_K2_per_mol_of_atoms": 0.93, "density_g_per_cm3": 7.14, "volume_Å3_per_atom": 12.28, "magnetic_order": "ferromagnetic", "kind_of_order_is_decided_in_this_method": false, "net_moment_μB_per_formula_unit": 1.0, "dimensions_of_bonding": 3, "is_polar": true, "nearest_neighbours_Å": {"Rh–O": 2.01, "La–O": 2.35, "Sr–O": 2.39}, "neighbours": {"Sr": "11 O at 2.39 to 3.10 Å [1 more O at 3.26 Å]", "La": "7 O (1 at 2.35, 4 at 2.46 and 2 at 2.79 Å) [4 more O at 3.15 Å]", "Rh": "6 O at 2.01 to 2.05 Å [RhO₆ octahedron, angles 84 to 94°]", "O1": "2 Rh at 2.04 Å (153° apart), 1 Sr at 2.39 Å and 2 La at 2.79 Å", "O2": "2 Rh at 2.05 Å (151° apart), 1 La at 2.35 Å and 2 Sr at 2.80 Å", "O3": "2 Rh at 2.01 and 2.02 Å (156° apart), 1 La at 2.46 Å and 2 Sr at 2.52 and 3.10 Å"}, "shortest_distances_of_other_pairs_Å": {"La–Rh": 3.38, "Sr–Rh": 3.38, "Sr–La": 3.87, "Rh–Rh": 3.94}, "lowest_mixture_of_other_formulas": [{"formula": "SrLa3Rh4O12", "space_group": "Pm", "share_of_atoms": 0.667, "formation_energy_eV_per_atom": -2.257, "structure_is_by_analogy": true}, {"formula": "SrRhO3", "space_group": "Cmcm", "share_of_atoms": 0.333, "formation_energy_eV_per_atom": -1.853, "structure_is_by_analogy": true}], "energy_above_that_mixture_meV_per_atom": 15}, "structure": {"cell": {"a": 5.484, "b": 7.926, "c": 5.652}, "sites": [["Sr", "2a", 0, 0, 0], ["La", "2b", 0, 0.5, 0.0157], ["Rh", "4d", 0, 0.2498, 0.5075], ["O", "2a", 0, 0, 0.4228], ["O", "2b", 0, 0.5, 0.5991], ["O", "8e", 0.2454, 0.3026, 0.2518]], "relaxed_in": "r²SCAN", "before_relaxation": {"source": "a calculated one, made by putting other elements into a structure from the Materials Project or the Crystallography Open Database and relaxing it with the learned potential PET-OMat", "space_group": "R32", "cell": {"a": 5.734, "c": 13.177}, "sites": [["Sr", "3a", 0, 0, 0], ["La", "3b", 0, 0, 0.5], ["Rh", "6c", 0, 0, 0.2499], ["O", "9d", 0.4206, 0, 0], ["O", "9e", 0.5879, 0, 0.5]]}}, "notes_on_the_results": {"notes": ["The crystal's relaxation began in space group R32 with 10 atoms in the primitive cell, and didn't keep that symmetry.", "Through its 11 O, Sr shares faces with 6 Rh, edges with 6 La and 2 Rh, and corners with 10 Sr. Through its 7 O, La shares edges with 6 Sr and 6 Rh, and corners with 2 La and 2 Rh. Through its 6 O, Rh shares faces with 3 Sr, edges with 1 Sr and 3 La, and corners with 1 La and 6 Rh (Rh–O–Rh 151 to 156°).", "Another structure of this formula, one built by analogy with a form of SrPrMn₂O₆, in space group Pmn2_1, lies 14 meV per atom below the crystal. That structure has a formation energy of −2.120 eV per atom and 12.3 Å³ per atom, and is listed with 20 atoms in its primitive cell. On its own mesh of k-points, that structure's gap is zero in r²SCAN (a full calculation may find another magnetic order, and a gap that differs by about 1 eV).", "The magnetic order is undecided, since the lowest states are too close to rank with confidence."]}, "run_times": {"relaxation_and_ground_state": ["r²SCAN single point, 8 runs (spin-polarised): from 7 s (10 atoms, 80 k-points) to 79 s (10 atoms, 9×9×9 k-mesh) on 4 vCPUs, summing to 5.2 min.", "r²SCAN single point, 3 runs (spin-polarised): from 9 s to 17 s (both of those: 20 atoms, 108 k-points, light settings) on 16 vCPUs, summing to 35 s.", "r²SCAN relaxation (10 atoms, 7×7×7 k-mesh, spin-polarised, 5 steps): 34 s on 4 vCPUs (Intel Xeon 6975P-C).", "r²SCAN relaxation (20 atoms, 168 k-points, spin-polarised, 9 steps): 6 s on one H100 GPU.", "r²SCAN relaxation, 3 runs (20 atoms, spin-polarised): from 40 s (392 k-points, 3 steps) to 1.9 min (392 k-points, 6 steps) on 16 vCPUs, summing to 3.6 min.", "r²SCAN single point, 6 runs (light settings): from 9 s (10 atoms, 6×6×6 k-mesh) to 57 s (10 atoms, 6×6×6 k-mesh, spin-polarised) on 4 vCPUs, summing to 2.4 min.", "r²SCAN single point, 2 runs (10 atoms, 175 k-points, spin-polarised, light settings): 14 to 15 s each on 16 vCPUs (AMD EPYC).", "r²SCAN single point with band energies (10 atoms, 9×9×9 k-mesh, bands at 476 k-points, spin-polarised): 5 s on one H100 GPU.", "r²SCAN single point with band energies (10 atoms, 9×9×9 k-mesh, bands at 16 k-points, spin-polarised): 49 s on 16 vCPUs (Intel Xeon).", "Together these used 2.0 vCPU-hours and 11 s of an H100."]}}